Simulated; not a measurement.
{"formula": "Be4TeO7", "space_group": "F-43m", "property": "spin–orbit splittings at the band edges", "method": {"name": "r²SCAN with spin–orbit coupling", "program": "dft", "known_error": "In our tests on 11 semiconductors with no atom heavier than tellurium, r²SCAN's split-off energies were typically 5% under the measured ones (in Carrier and Wei, arXiv:cond-mat/0403409), while its gaps are usually too narrow, and its spin splittings have had only one test against measurement (Sakano et al., arXiv:1205.3005)."}, "notes": ["The bands, and so the gap, were made self-consistent with spin–orbit coupling, with no atom moved.", "The remaining notes are on the crystal's structure and ground state.", "The gap in r²SCAN is typically 20 to 30% too narrow, by our tests."], "values": {"r²SCAN_gap_without_the_coupling_eV": 2.39, "r²SCAN_gap_with_the_coupling_eV": 2.39, "valence_top_at": "Γ", "conduction_bottom_at": "Γ", "valence_split_off_energy_eV": 0.011, "valence_spin_splitting_meV": 0, "conduction_spin_splitting_meV": 0, "conduction_spin_splitting_coefficient_α_eV_Å": "under 0.05"}, "structure": {"cell": {"a": 7.581}, "sites": [["Be", "16e", 0.373, 0.373, 0.373], ["Te", "4a", 0, 0, 0], ["O", "4c", 0.25, 0.25, 0.25], ["O", "24f", 0.2533, 0, 0]], "relaxed_in": "r²SCAN", "starting_structure": "a measured one from the Crystallography Open Database"}, "ground_state": {"method": "r²SCAN", "program": "dft", "energy_above_hull_meV_per_atom": 0, "magnetic_order": "none"}, "notes_on_the_results": {"notes": ["Without the coupling, the valence edge at Γ is a threefold level. With it, the edge there is fourfold, counting spins, and a twofold level lies 11 meV lower, which is the split-off energy.", "Without the coupling, the conduction edge isn't a threefold level that lies clear of the other bands, so it gets no split-off energy.", "Spins at the valence edge: the band's two branches lie within 1 meV of each other. At Γ the level is fourfold, or nearly, so no one linear coefficient describes it.", "Spins at the conduction edge: the band's two branches lie within 1 meV of each other. Near Γ they have no splitting that is linear in k, or one with a coefficient under 0.05 eV Å."]}, "run_times": {"this_property": ["r²SCAN+SOC single point with band energies (12 atoms, 5×5×5 k-mesh, with a search for the band edges over many further k-points): 7 s on 16 vCPUs (AMD EPYC)."]}}